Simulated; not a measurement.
{"formula": "La2Ti2SiO9", "space_group": "C2/m", "property": "point defect", "of": {"defect": "Nb on Ti's site", "site": ["Ti", "4i", 0.4187, 0, 0.5523]}, "method": {"name": "r²SCAN supercell at one k-point, searched from several starting structures in PBEsol, relaxed in VASP, given its energies by single points in our DFT code, corrected for its size, and set against HSE06's band edges", "program": "VASP 6.6.1 for the supercells' structures, with our DFT code for their energies, our DFT code for the band edges and the permittivity, and pydefect 0.10.1 for the correction", "known_error": "Twenty donors' levels were 0.15 eV from measured ones on average, but the seven deeper than 0.1 eV were 0.4 off and the worst 1.4; formation energies were 0.5 eV off for Schottky and Frenkel pairs, nearly all in halides, and a like calculation of neutral oxygen vacancies was 0.8 eV off. All those tests but the oxygen vacancies' had VASP's energies for the supercells, and not our DFT code's. The cells weren't relaxed again in our DFT code, which would usually change the energies only slightly."}, "notes": ["Charges from +1 to −1 were calculated, in a supercell of 84 atoms whose images lie 9.6 Å apart. There, at one mean-value k-point, away from Γ, VASP relaxed eleven defect structures with PBEsol, and then, with r²SCAN, the best at each charge that the defect held. A relaxation stops, often at its first step in the second functional, once it is predicted to gain under 4 meV more in the first or 8 meV in the second, and that gain is counted. One that runs out of steps may have up to 50 meV left. The size correction (after Kumagai and Oba) uses a static permittivity of 26 to 40 by axis. Of two sites it is on the one that is lowest at a charge of +1, by 0.88 eV in PBEsol. Its other charges were started only there, and on another site its levels may differ.", "Only the nearest neighbours are listed, so longer bonds may be left out. In such a compound of Ti, HSE06's gap may be too wide as well as too narrow, and the levels' depths err with it. The edges' error also passes into the formation energies of charged states, and of those with a shallow or localised carrier.", "The remaining notes are on the crystal's structure and ground state.", "In a wide-gap oxide of Ti, V, Nb, Ta, Mo or W, the gap in r²SCAN is typically 0 to 15% below the measured edge of absorption, by our tests."], "caution": "Some of these results are doubtful; see the notes after them.", "values": {"host_band_gap_eV": 4.25, "stable_charges": [1], "further_charges_may_be_stable": true, "transition_levels": [], "formation_energy_with_fermi_level_at_valence_band_top_eV": {"+1": -3.82}, "formation_energy_with_fermi_level_in_mid_gap_eV": -1.7, "growth_for_these_energies": {"favours_the_defect": "most", "chemical_potentials_from_elements_at_0_K_eV": {"Nb": -0.83, "Ti": -2.31}, "in_equilibrium_with": ["solid La₂Si₂O₇ from the Materials Project", "solid LaNb₃O₆ from our own calculations", "solid LaNbO₄ from the Materials Project", "solid La₄Ti₉Si₄O₃₀ from the Materials Project"]}}, "structure": {"cell": {"a": 17.025, "b": 5.744, "c": 7.66, "beta": 111.09}, "sites": [["La", "4i", 0.1057, 0, 0.6947], ["La", "4i", 0.2114, 0, 0.3042], ["Ti", "4g", 0, 0.2412, 0], ["Ti", "4i", 0.4187, 0, 0.5523], ["Si", "4i", 0.3382, 0, 0.0208], ["O", "4h", 0, 0.2783, 0.5], ["O", "4i", 0.0242, 0, 0.1779], ["O", "4i", 0.2451, 0, 0.8695], ["O", "4i", 0.3463, 0, 0.2368], ["O", "4i", 0.4726, 0, 0.814], ["O", "8j", 0.1169, 0.2576, 0.0126], ["O", "8j", 0.1605, 0.2604, 0.4819]], "relaxed_in": "r²SCAN", "starting_structure": "a measured one from the Crystallography Open Database"}, "ground_state": {"method": "r²SCAN", "program": "our DFT code", "energy_above_hull_meV_per_atom": 0, "magnetic_order": "none"}, "notes_on_the_results": {"notes": ["Aligned by the mean electrostatic potential, HSE06's valence-band top lies 0.67 eV below r²SCAN's, and its conduction-band bottom 0.51 eV above r²SCAN's, whose gap is 3.07 eV with the supercell's settings. Unless it is said below, a deep level stays put while those edges move, so its depth changes by that edge's shift.", "The formation energies and levels are from single points in our DFT code with r²SCAN, at the same k-point, on the structures that VASP relaxed: the perfect cell's and the defect's at a charge of +1, and also as the trapped electron distorts it. The elements' energies are our DFT code's too, as the chemical potentials are. The structures, the spins, the orbitals that decide which states count and the relaxation that follows a capture are VASP's. So are r²SCAN's own gap and band edges above, and the energy by which the perfect crystal traps a carrier, which therefore compares only roughly with the energies here.", "It isn't known whether the defect can turn negative.", "At a charge of +1, it has 6 O at 1.92 to 2.27 Å, where Ti had 6 O at 1.88 to 2.28 Å. At a charge of 0 the defect has the localised electron. It is shared by two Ti, which close from 2.77 to 2.65 Å and hold 43% and 36% of its orbital.", "The following capture's numbers are only for information, and aren't settled, since the energy of one of its two charges isn't. At a charge of 0 the defect can capture a hole from the valence-band top, which frees 3.56 eV. The atoms then move, by 1.5 amu^½ Å in mass-weighted distance, and give 0.85 eV to phonons, so the emission peaks at 2.71 eV. Of that relaxation, 0.31 eV is the correction for the cell's size, mostly for the ions' polarisation beyond it. The motion and its forces are only those within the cell. By the forces that set off that motion, the phonons' mean energy is 76 meV, and so the Huang–Rhys factor is 11. That makes the band 0.60 eV wide at half its height in the cold, and 0.63 eV at 300 K. The two states' parabolas cross 2.2 eV up, which is the classical barrier to capture without light. Any error in HSE06's gap passes into these energies.", "Where Nb has a partly filled d or f shell, its levels are less sure, since r²SCAN misplaces such a shell. At a charge of −1 the extra electrons spread widely from each of the search's usual starting structures that settled in PBEsol, whose conduction band lies too low. So four distorted starting structures were relaxed again at a k-point where that band lies 0.10 eV higher. None gave a settled structure with those electrons localised in the gap. A DX centre isn't ruled out.", "An electron traps itself beside it by 0.71 eV, and in the perfect crystal by 0.62 eV, both by VASP, so the defect hardly binds it, and the energy and levels at a charge of 0 aren't counted.", "These numbers aren't settled, and are only for information. With the Fermi level at the valence-band top, the formation energy came out at −0.26 eV at a charge of 0. A localised carrier's energy is from an orbital of the distorted cell without it, and moves with its band edge from r²SCAN to HSE06. Counted from the valence-band top, the runs put the level (+1/0) at 3.56 eV.", "O₂ is taken as no richer than at 1000 K and 1 bar, and all else is at 0 K. With the Fermi level less than 3.82 eV above the valence-band top its energy is below zero, so it would form until it had pushed the Fermi level back."]}, "run_times": {"this_property": ["Our DFT code, r²SCAN single point (28 atoms, 36 k-points): 7 s on 16 vCPUs (AMD EPYC).", "Our DFT code, HSE06 single point with band energies (28 atoms, 16 k-points, bands at 2 k-points): 2.2 min on 16 vCPUs (AMD EPYC).", "Our DFT code, r²SCAN single point with band energies (28 atoms, 60 k-points, bands at 4 k-points): 20 s on 4 vCPUs (AMD EPYC 9R45).", "Our DFT code, r²SCAN DFPT Γ-point phonons, permittivity and Born charges with their ground state (28 atoms, 36 k-points, further k-points of its own for the field's response): 93 s on 16 vCPUs (AMD EPYC).", "pydefect, finite-size charge corrections, 18 runs: 2 to 4 s each on 4 vCPUs, summing to 43 s.", "Our DFT code, r²SCAN single point, 3 runs (84 atoms, 1 k-point): from 81 s (charged cell) to 98 s on 4 vCPUs (Intel Xeon), summing to 4.5 min.", "Our DFT code, r²SCAN single point with band energies (28 atoms, 60 k-points, bands at 13 k-points): 69 s on 4 vCPUs (Intel Xeon).", "Its runs, timed or not, include those on the perfect crystal, and any on an element, but not those behind its hull of competing phases."]}}